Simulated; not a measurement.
{"formula": "Sr2MgBr6", "space_group": "P2_1/c", "property": "spin–orbit splittings at the band edges", "method": {"name": "r²SCAN with spin–orbit coupling", "program": "dft", "known_error": "In our tests on 11 semiconductors with no atom heavier than tellurium, r²SCAN's split-off energies were typically 5% under the measured ones (in Carrier and Wei, arXiv:cond-mat/0403409), while its gaps are usually too narrow, and its spin splittings have had only one test against measurement (Sakano et al., arXiv:1205.3005)."}, "notes": ["The bands, and so the gap, were made self-consistent with spin–orbit coupling, with no atom moved.", "The crystal has an inversion, which with time reversal keeps every level twofold, so no band's spins are split.", "The remaining notes are on the crystal's structure and ground state.", "The gap of a halide in r²SCAN+rVV10 is typically 25 to 35% too narrow, by our tests."], "structure": {"cell": {"a": 6.84, "b": 7.854, "c": 11.88, "beta": 123.97}, "sites": [["Sr", "4e", 0.2866, 0.1089, 0.7469], ["Mg", "2a", 0, 0, 0], ["Br", "4e", 0.135, 0.0284, 0.2534], ["Br", "4e", 0.2185, 0.6949, 0.0562], ["Br", "4e", 0.3816, 0.1706, 0.0573]], "relaxed_in": "r²SCAN+rVV10", "starting_structure": "a calculated one from the Alexandria database"}, "values": {"r²SCAN_gap_without_the_coupling_eV": 5.22, "r²SCAN_gap_with_the_coupling_eV": 5.09, "valence_top_at": "Γ", "conduction_bottom_at": "Γ", "valence_spin_splitting_meV": 0, "valence_spin_splitting_coefficient_α_eV_Å": 0, "conduction_spin_splitting_meV": 0, "conduction_spin_splitting_coefficient_α_eV_Å": 0}, "ground_state": {"method": "r²SCAN+rVV10", "program": "dft", "energy_above_hull_meV_per_atom": 0, "magnetic_order": "none"}, "notes_on_the_results": {"notes": ["Without the coupling, neither edge is a threefold level that lies clear of the other bands, so no split-off energy is given."]}, "run_times": {"this_property": ["r²SCAN single point (18 atoms, 24 k-points): 11 s on 4 vCPUs (AMD EPYC).", "r²SCAN single point (18 atoms, 72 k-points): 7 s on 16 vCPUs (AMD EPYC).", "r²SCAN single point with band energies (18 atoms, 24 k-points, bands at 69 k-points): 15 s on 16 vCPUs (AMD EPYC).", "r²SCAN single point with band energies (18 atoms, 24 k-points, bands at 5 k-points): 12 s on 4 vCPUs (AMD EPYC).", "r²SCAN+SOC single point with band energies (18 atoms, 24 k-points, with a search for the band edges over many further k-points): 21 s on 16 vCPUs (AMD EPYC).", "Together these used 13 vCPU-minutes."]}}